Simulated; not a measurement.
{"material": "amorphous Si₃₆H₃₅N₂₉ at 2.274 g/cm³", "nominal_atomic_percent": {"H": 35.0, "N": 29.0, "Si": 36.0}, "how_its_cells_were_made": "Learned potentials (NEPs) cooled 6 melts of about 131 atoms (starting temperature 3300 to 3600 K) at 7.1 to 30 K/ps, at the stated density. Of several coolings of each, the amorphous one of lowest energy was annealed by the learned potential PET-MAD. The amorphous ones were 6 from the NEP fitted to PBEsol. VASP, in r²SCAN+rVV10 without spin, then relaxed each glass's atoms at 0 K. Springs hindered gas molecules from forming while it was hot. The density is an input. So fast a quench leaves far more dangling bonds than a real film has, and the composition may really crystallise or unmix.", "cell": "Number 1 of 6. One cell's values scatter about the glass's.", "atoms_in_the_cell": {"H": 46, "N": 38, "Si": 47}, "structure": {"method": "A learned potential's quench, last relaxed in r²SCAN+rVV10 by our DFT code.", "cubic_cell_side_angstrom": 11.151, "positions_angstrom": {"H": [[4.44, 9.09, 0.12], [9.79, 0.42, 9.24], [1.15, 1.74, 4.84], [1.39, 8.91, 3.94], [8.17, 2.47, 3.18], [10.45, 2.74, 9.87], [1.57, 3.64, 6.31], [10.32, 5.07, 10.52], [3.46, 3.89, 7.57], [3.74, 6.0, 8.39], [5.58, 4.46, 4.88], [10.92, 8.52, 6.57], [3.56, 5.6, 10.65], [1.97, 10.7, 5.68], [6.99, 1.13, 5.61], [4.77, 10.58, 10.01], [5.41, 4.51, 9.28], [3.66, 5.35, 6.22], [7.66, 6.64, 10.21], [5.48, 3.48, 0.63], [4.25, 8.36, 9.0], [6.84, 2.21, 10.41], [5.7, 6.91, 9.4], [9.24, 8.71, 5.23], [10.96, 7.28, 4.12], [6.21, 5.38, 0.17], [5.34, 2.05, 4.4], [9.28, 7.71, 1.35], [10.76, 0.97, 7.05], [10.35, 2.81, 4.35], [10.35, 3.07, 6.32], [9.29, 5.73, 0.95], [8.83, 1.33, 10.51], [4.88, 3.25, 2.38], [6.12, 9.71, 0.51], [10.75, 10.11, 8.02], [6.37, 7.78, 0.28], [8.34, 3.7, 10.56], [1.48, 1.99, 9.35], [1.52, 0.13, 8.33], [5.08, 1.12, 0.46], [0.97, 4.19, 10.88], [5.7, 10.48, 2.69], [7.72, 4.02, 1.53], [7.02, 0.31, 10.33], [2.9, 3.88, 9.71]], "N": [[9.32, 4.95, 3.41], [7.71, 6.75, 5.01], [9.34, 4.48, 8.24], [1.78, 8.74, 8.21], [8.42, 7.12, 7.74], [8.68, 10.09, 0.51], [10.07, 5.75, 5.96], [6.06, 5.8, 7.06], [4.07, 1.76, 9.0], [1.47, 6.71, 6.18], [2.55, 2.32, 0.55], [2.31, 7.71, 0.5], [6.25, 0.23, 7.96], [4.5, 6.68, 1.69], [8.65, 10.46, 7.09], [10.92, 0.51, 0.74], [10.33, 9.56, 2.84], [3.79, 10.45, 7.62], [3.11, 6.46, 4.01], [7.35, 9.14, 9.3], [7.15, 6.39, 2.37], [4.5, 10.39, 5.02], [7.97, 4.1, 5.83], [2.33, 4.99, 1.71], [5.8, 2.91, 7.06], [3.67, 0.88, 2.85], [11.06, 6.7, 8.47], [0.81, 4.93, 4.05], [5.46, 7.92, 4.15], [7.67, 9.03, 2.95], [6.47, 8.74, 6.63], [2.37, 10.62, 0.66], [8.43, 1.95, 7.61], [0.22, 3.07, 2.06], [3.82, 8.03, 6.37], [3.56, 9.11, 2.63], [3.33, 1.69, 6.25], [3.03, 3.44, 4.06]], "Si": [[4.36, 10.51, 3.31], [9.08, 3.38, 6.97], [1.5, 3.66, 0.99], [8.31, 7.68, 9.38], [6.87, 1.54, 7.03], [5.21, 5.8, 8.57], [9.54, 0.62, 7.81], [0.3, 1.28, 2.22], [7.15, 9.9, 7.75], [10.58, 7.84, 9.78], [7.06, 7.57, 3.63], [10.72, 3.9, 3.43], [9.04, 10.15, 5.46], [0.57, 7.96, 0.63], [4.17, 2.61, 7.48], [10.13, 11.09, 3.7], [3.33, 11.12, 6.11], [6.29, 4.32, 6.17], [3.11, 6.61, 5.74], [9.75, 6.01, 7.65], [7.21, 10.07, 10.75], [2.18, 2.66, 5.38], [9.61, 3.96, 9.85], [2.43, 4.95, 3.43], [6.14, 2.15, 0.56], [8.71, 5.37, 4.96], [7.77, 1.4, 2.23], [4.3, 2.42, 3.43], [9.21, 0.61, 0.57], [6.07, 6.56, 1.04], [4.71, 0.18, 8.76], [3.22, 9.13, 0.93], [3.13, 6.21, 0.76], [0.72, 10.34, 0.07], [0.31, 6.13, 5.12], [8.98, 9.06, 1.86], [0.81, 10.07, 8.89], [3.42, 8.82, 7.88], [7.13, 7.11, 6.62], [2.48, 0.92, 1.6], [0.39, 8.39, 2.98], [4.13, 7.54, 3.13], [8.38, 5.25, 2.0], [7.6, 10.68, 3.69], [5.11, 8.86, 5.57], [0.74, 7.72, 7.37], [2.75, 2.43, 9.95]]}}, "density": {"method": "It's an input.", "g_per_cm3": 2.27}, "pressure": {"method": "The static pressure at that density, in r²SCAN+rVV10 by our DFT code.", "known_error": "It was within 1.5 GPa of VASP's in 19 films. It depends on the quench, and isn't a prediction of a deposited film's stress.", "gpa": 3.9}, "thermal_conductivity": {"method": "Calculated by the harmonic theory of Allen and Feldman, in r²SCAN+rVV10 without spin, by our plane-wave PAW DFT code. That relaxed the cell's atoms again at its volume, to 0.003 eV/Å, and found its force constants by perturbation theory, at 500 eV and the k-point (¼, ¼, ¼). They were interpolated to 4×4×4 wavevectors, with the long-ranged forces of the Born charges. A mode's diffusivity sums its couplings to the others by the heat flux, and we gave that sum's delta function a Gaussian's standard deviation of 1.8 meV, which is four spacings of the lower half of the modes. The modes have Bose–Einstein statistics, and the structure is frozen at every temperature. Anharmonicity, the long free paths of sound waves, any electrons' heat and a film's interfaces are left out.", "known_error": "It failed its check, and can read far too low. For 17 films of silicon nitride, silicon and carbon at room temperature, it gave a median 0.7 of the measured value, and 0.4 to 1.0 for eight in ten. It told them apart no better than one constant does. Hydrogenated silicon came out at a third of the measured value, and a bulk diamond-like carbon at under a tenth. Three carbon films read 0.8 to 1.5 at room temperature, and 0.4 to 0.9 at 100 K.", "at_300_k_w_per_m_k": 0.793, "along_x_y_and_z_at_300_k_w_per_m_k": [0.777, 0.883, 0.718], "by_temperature_w_per_m_k": {"100 K": 0.361, "150 K": 0.52, "200 K": 0.635, "250 K": 0.723, "300 K": 0.793, "400 K": 0.892, "500 K": 0.955, "600 K": 0.996}}, "dielectric_response": {"method": "Perturbation theory in r²SCAN+rVV10 by our DFT code, on a shifted 2×2×2 mesh, with the ions' part from the harmonic modes at Γ. One soft mode can dominate that part in a cell.", "known_error": "These weren't checked against measurements, and defect levels in a quenched cell's gap can inflate them. In 16 cells the electronic constant was a median 7% above that of a method in VASP, and the static one 11%.", "electronic_dielectric_constant": 4.43, "static_dielectric_constant": 7.64, "mean_born_charges_e": {"H": -0.48, "N": -2.52, "Si": 2.51}}, "run_times": ["r²SCAN+rVV10 relaxation, perturbation theory with a field and Allen–Feldman sums in our DFT code (131 atoms): 949 s on 16 vCPUs (AMD EPYC)."]}